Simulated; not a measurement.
{"formula": "C12H12N2O16Yb2", "space_group": "P-1", "property": "orbital make-up of the electronic states", "method": {"name": "r²SCAN+rVV10, with Löwdin's projections of the states", "program": "our DFT code", "known_error": "In our tests on 61 crystals, our DFT code and VASP agreed within 0.05 eV on a centre and 1 point on a share nine times in ten, but another choice of orbitals often changes a share by 10 to 60% of itself, and typically moves a centre by 0.1 eV, or by 0.3 for an early metal's d and 0.7 for a metal's p."}, "notes": ["Our DFT code projects the states on free atoms' orbitals, made orthogonal by Löwdin's method, and our own script averages over energy, so counts and shares are approximate.", "A shell's centre is the mean energy of the middle 80% of its filled states, over all its element's atoms, and its marks are the means around their 10% and 90% points. Its count includes its share of the bonds, so a formally empty shell has one too.", "What a shell has below the lowest energy that is counted, as in the 2s bands of N, O and F, is left out, so its count can be short.", "Energies are from the valence-band top, and states are counted down to −12 eV. A shell may have gaps between its marks, so its centre is a mean and needn't be a level. Weight in a distant band can pull a mark far out, and the centre too.", "The shares of the highest filled and the lowest empty state are means over any states that are degenerate with them. Those within 0.3 eV can differ, since a flatter band nearby can outweigh that state.", "The rest of the states lies in shells that aren't named, such as most elements' outer s, or in no orbital, as between the atoms. Most metals' empty p shells aren't projected on, so their neighbours' counts and shares take in part of that weight.", "The d shell of Yb is wide enough to take in part of the neighbours' states, so its weight in the filled states can be too high.", "These states are calculated without spin–orbit coupling, which would split Yb 4f.", "The remaining notes are on the crystal's structure and ground state.", "r²SCAN binds trivalent Yb too weakly, by about 0.6 eV for each Yb atom beyond its usual error, and divalent YbCl₂ by 0.4, in our tests against measurement. It also puts Yb's filled 4f levels too high, which narrows the gap of a compound of divalent Yb or closes it.", "Beside the open 4f shell of trivalent Ce, Eu or Yb, the gap in r²SCAN+rVV10 usually opens at the 4f levels, and was 4 to 8 times too narrow in our tests on five oxides.", "r²SCAN+rVV10 can choose the wrong magnetic order, or give one to a crystal that really has none."], "caution": "The crystal's structure or ground state is in some doubt; see the notes after the results.", "structure": {"cell": {"a": 6.568, "b": 7.71, "c": 9.059, "alpha": 95.75, "beta": 111.7, "gamma": 94.32}, "sites": [["N", "2i", 0.0673, 0.375, 0.4091], ["H", "2i", 0.0178, 0.8289, 0.7823], ["H", "2i", 0.0392, 0.7783, 0.4504], ["H", "2i", 0.063, 0.4357, 0.9044], ["H", "2i", 0.1047, 0.2387, 0.8846], ["H", "2i", 0.2423, 0.2923, 0.2705], ["H", "2i", 0.2491, 0.7394, 0.6285], ["Yb", "2i", 0.3794, 0.7653, 0.2155], ["C", "2i", 0.0983, 0.6787, 0.5287], ["C", "2i", 0.1277, 0.2351, 0.3193], ["C", "2i", 0.1638, 0.5387, 0.4341], ["C", "2i", 0.2401, 0.0994, 0.4229], ["C", "2i", 0.3888, 0.0364, 0.9839], ["C", "2i", 0.4167, 0.5298, 0.9245], ["O", "2i", -0.0003, 0.6835, 0.0988], ["O", "2i", 0.2498, 0.9546, 0.3517], ["O", "2i", 0.28, 0.9892, 0.0633], ["O", "2i", 0.3061, 0.5812, 0.3792], ["O", "2i", 0.2829, 0.6279, 0.9469], ["O", "2i", 0.3136, 0.1381, 0.5725], ["O", "2i", 0.3353, 0.1384, 0.8793], ["O", "2i", 0.4238, 0.4735, 0.7927]], "relaxed_in": "r²SCAN+rVV10", "starting_structure": "a measured one from the Crystallography Open Database"}, "values": {"filled_shells": {"N 2p": {"electrons_per_atom": 3.1, "centre_eV": -4.55, "lower_mark_eV": -8.7, "upper_mark_eV": -0.3}, "H 1s": {"electrons_per_atom": 0.5, "centre_eV": -5.37, "lower_mark_eV": -7.9, "upper_mark_eV": -2.1}, "Yb 5d": {"electrons_per_atom": 1.2, "centre_eV": -4.44, "lower_mark_eV": -7.6, "upper_mark_eV": -1.0}, "Yb 4f": {"electrons_per_atom": 13.0, "centre_eV": -1.34, "lower_mark_eV": -2.3, "upper_mark_eV": -0.3}, "C 2p": {"electrons_per_atom": 2.2, "centre_eV": -5.61, "lower_mark_eV": -9.3, "upper_mark_eV": -2.3}, "O 2p": {"electrons_per_atom": 4.7, "centre_eV": -3.29, "lower_mark_eV": -7.2, "upper_mark_eV": -0.6}}, "shares_within_0.3_eV_of_the_valence_band_top_percent": {"O 2p": 46, "Yb 4f": 31, "N 2p": 10, "C 2p": 7, "H 1s": 3, "Yb 5d": 1, "the rest": 3}, "shares_within_0.3_eV_of_the_conduction_band_bottom_percent": {"Yb 4f": 92, "O 2p": 6, "the rest": 1}, "shares_of_the_highest_filled_state_percent": {"O 2p": 51, "N 2p": 23, "C 2p": 12, "H 1s": 6, "Yb 4f": 3, "Yb 5d": 1, "the rest": 4}, "shares_of_the_lowest_empty_state_percent": {"Yb 4f": 93, "O 2p": 5, "the rest": 1}}, "ground_state": {"method": "r²SCAN+rVV10", "program": "our DFT code", "energy_above_hull_meV_per_atom": 118, "magnetic_order": "antiferromagnetic", "kind_of_order_is_decided_in_this_method": false}, "notes_on_the_results": {"notes": ["The remaining notes are on the crystal's structure and ground state.", "The magnetic order is undecided, since the lowest states are too close to rank with confidence."]}, "run_times": {"this_property": ["Our DFT code, r²SCAN+rVV10 single point with density of states (44 atoms, 80 k-points, 504-point k-mesh for the density of states, spin-polarised): 20 min on 16 vCPUs (AMD EPYC)."]}}